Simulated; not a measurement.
{"conductor": "NiAl (CsCl type)", "boundary": "Σ7 (321)[-111] symmetric tilt boundary", "disorientation_deg": 38.2, "guest": "S in place of Al", "series": ["The resistance that guests add to the Σ7 (321)[-111] symmetric tilt boundary of NiAl (CsCl type)", "The resistance that S adds to conductors' grain boundaries"], "method": "Landauer transmission at zero bias between two semi-infinite perfect crystals, from plane-wave PAW DFT in our DFT code, in r²SCAN, PBEsol and LAK (the meta-GGA of Lebeda, Aschebrock and Kümmel), all on one structure. The junction's potential comes from a slab of 132 atoms, with about 15 Å or more of each crystal, k-points that span 38 Å or more, a Gaussian smearing of 0.1 eV and no search for lower electronic states. Each crystal's potential comes from a bulk run of its own. The plane waves fade out smoothly around 480 eV in r²SCAN, 360 eV in PBEsol and 570 eV in LAK. The conductance per area, G, is averaged over the electrons' energies at 300 K, with the atoms at rest, and is summed over 538 inequivalent k-points in r²SCAN, which the program refined. With G₁ and G₂ the perfect crystals' ballistic conductances, the specific resistance is 1/G − (1/G₁ + 1/G₂)/2, a formula that takes the arriving electrons' directions to be randomised. 1 fΩ m² is 10⁻¹⁵ Ω m². Those sizes and methods are of the cell with 3.26 guests per nm². The clean boundary has the same cutoffs, in its own repeat.", "structure_found_by": "The clean boundary is flat, ordered and at 0 K. 787 trials on interatomic potentials, ranked by the learned potential PET-MAD, proposed its forms, at the crystal's own composition. r²SCAN relaxed the best in a periodic bicrystal, whose boundaries are about 13 Å apart, and this is the lowest that ended soundly, or the simplest that ties with it. It was then set between two perfect crystals at r²SCAN's lattice, which were held at the offset of that bicrystal's grains, and r²SCAN relaxed the 20 Å between them again, in a slab with about 7 Å or more of each. At 1.09 guests per nm², a learned potential proposed the guest's sites, r²SCAN relaxed 9 of them, and the lowest sound one was taken. Each denser cell starts from that site in a smaller repeat, with no new search, so it needn't be the lowest form at its coverage, and whether it would form wasn't calculated. Every cell was relaxed as a bicrystal with guests at one of its two boundaries, whose grains could part and slide, and then between perfect crystals as the clean one was. The guests are an ordered array, and not a random one. The dilute guest had no moment over 0.1 μB, so no cell has spin.", "tests": "On 15 ordered grain boundaries in 11 conductors, 25 Å of each crystal in the slab changed the resistance by at most 0.5%. Relaxing a region about 10 Å thicker around each of those boundaries changed its resistance by at most 2%. As a second code, SIESTA with TBtrans repeated 200 of our smaller ordered boundaries in PBEsol, on the same structures and by the same formula. Of those, 95 had a guest, and 183 were drawn at random. It gave no result on 2 more. Our DFT code's whole resistance differed from SIESTA's by a median 1.3%, and by at most 20%. In seven null tests, in which the guest was the host's own atom in a shaken supercell, the resistance came within 1.5% of the clean boundary's, and our margin for a real change is twice that. Without the refined run, what the guests add in the main method moved by a median 0.2% of the clean boundary's resistance, and by at most 3%, in 51 cells of 19 cases. A null test at copper's coherent twin was then 3.6% off, so without that run the margin is 7% at a boundary that reflects under a tenth.", "lab_check": "We found no usable measurement of what a known amount of an impurity adds to a boundary's resistance. On elemental metals' clean boundaries this method missed its lab check, as in earlier studies, since real polycrystals resisted up to several times as much.", "the_dilute_site": {"about": "In r²SCAN, PBEsol and RPBE, on r²SCAN's structures, scaled to each method's lattice, at a fixed length and at 0 K. A negative energy favours the boundary over the guest's lowest such site in the bulk. In 20 tests, twice the area moved such an energy by about 0.04 eV on average (3 to 6% of the mean size), and by 0.2 eV at most. The lab check above isn't of these energies.", "sort": "in place of Al", "distance_from_the_boundary's_plane_A": 0.68, "segregation_energy_eV": {"r²SCAN": -1.24, "PBEsol": -1.02, "RPBE": -0.96}}, "by_coverage": [{"guests_per_nm2": 1.09, "guests'_spacing_along_their_rows_and_between_those_A": [9.1, 10.1], "doubts": ["Some of these results are doubtful; see the notes after them."], "results": {"r²SCAN": {"specific_resistance_fOhm_m2": 0.717, "conductance_per_fOhm_m2": 0.5967, "perfect_crystal's_ballistic_conductance_per_fOhm_m2": 1.04, "percent_of_channels_reflected": 42.8, "program's_estimate_of_the_k_sum's_error_in_the_conductance_percent": 0.7}, "PBEsol": {"specific_resistance_fOhm_m2": 0.69, "conductance_per_fOhm_m2": 0.6081, "perfect_crystal's_ballistic_conductance_per_fOhm_m2": 1.05, "percent_of_channels_reflected": 42.0, "program's_estimate_of_the_k_sum's_error_in_the_conductance_percent": 0.7}, "LAK": {"specific_resistance_fOhm_m2": 0.753, "conductance_per_fOhm_m2": 0.5838, "perfect_crystal's_ballistic_conductance_per_fOhm_m2": 1.04, "percent_of_channels_reflected": 44.0, "program's_estimate_of_the_k_sum's_error_in_the_conductance_percent": 0.7}}, "clean_boundary's_specific_resistance_fOhm_m2": {"r²SCAN": 0.739, "PBEsol": 0.709, "LAK": 0.79}, "added_resistance_fOhm_m2": {"r²SCAN": -0.022, "PBEsol": -0.02, "LAK": -0.037}, "added_as_percent_of_the_clean": {"r²SCAN": -3, "PBEsol": -3, "LAK": -5}, "agreement": "The change is within our margin of 3% in some of the methods.", "in_r²SCAN": {"guest's_neighbours_within_1.25_times_its_shortest_bonds_A": {"Ni": [2.26, 2.27, 2.28, 2.29, 2.34, 2.68, 2.72], "Al": [2.57, 2.72]}, "widening_over_the_clean_boundary_A": 0.02, "grains'_slide_from_the_start_A": 0.08, "largest_change_in_a_distance_under_3.5_A_from_the_start_A": 0.07, "guest's_Bader_charge_e": "left out, as the program doubted its basins"}, "notes_on_the_results": {"doubts": ["In r²SCAN and PBEsol and LAK this cell or the clean one lacks the second, refined self-consistent run, so their difference is less sure."]}}, {"guests_per_nm2": 3.26, "guests'_spacing_along_their_rows_and_between_those_A": [5.0, 6.2], "doubts": ["Some of these results are doubtful; see the notes after them."], "results": {"r²SCAN": {"specific_resistance_fOhm_m2": 0.756, "conductance_per_fOhm_m2": 0.584, "perfect_crystal's_ballistic_conductance_per_fOhm_m2": 1.05, "percent_of_channels_reflected": 44.1, "program's_estimate_of_the_k_sum's_error_in_the_conductance_percent": 0.6}, "PBEsol": {"specific_resistance_fOhm_m2": 0.729, "conductance_per_fOhm_m2": 0.5948, "perfect_crystal's_ballistic_conductance_per_fOhm_m2": 1.05, "percent_of_channels_reflected": 43.3, "program's_estimate_of_the_k_sum's_error_in_the_conductance_percent": 0.6}, "LAK": {"specific_resistance_fOhm_m2": 0.777, "conductance_per_fOhm_m2": 0.5761, "perfect_crystal's_ballistic_conductance_per_fOhm_m2": 1.04, "percent_of_channels_reflected": 44.8, "program's_estimate_of_the_k_sum's_error_in_the_conductance_percent": 0.6}}, "clean_boundary's_specific_resistance_fOhm_m2": {"r²SCAN": 0.739, "PBEsol": 0.709, "LAK": 0.79}, "added_resistance_fOhm_m2": {"r²SCAN": 0.016, "PBEsol": 0.019, "LAK": -0.013}, "added_as_percent_of_the_clean": {"r²SCAN": 2, "PBEsol": 3, "LAK": -2}, "agreement": "The change is within our margin of 3% in every method.", "in_r²SCAN": {"guest's_neighbours_within_1.25_times_its_shortest_bonds_A": {"Ni": [2.25, 2.26, 2.26, 2.27, 2.31, 2.7, 2.8], "Al": [2.61, 2.73]}, "widening_over_the_clean_boundary_A": 0.03, "grains'_slide_from_the_start_A": 0.17, "largest_change_in_a_distance_under_3.5_A_from_the_start_A": 0.67, "guest's_Bader_charge_e": -0.87}, "notes_on_the_results": {"doubts": ["From its start at the searched site the grains slid by 0.2 Å, and neighbours' distances changed by up to 0.7 Å. So the boundary has changed its form, and the added resistance includes that.", "In r²SCAN and PBEsol and LAK this cell or the clean one lacks the second, refined self-consistent run, so their difference is less sure."]}}], "the_boundary": {"about": "In r²SCAN, for the clean boundary in the periodic bicrystal. A bond joins unlike atoms within 3.1 Å. An atom is disturbed if its neighbours lie, as a root mean square, over a tenth of the shortest bond from their places in either grain.", "lattice_constants_A": [2.864, 2.864, 2.864], "energy_J_m2": 1.101, "excess_volume_A3_per_A2": 0.23, "repeat's_area_A2": 30.7, "the_boundary's_plane_is": "no mirror or glide plane", "disturbed_atoms_per_nm2": 52.1, "net_bonds_missing_per_nm2": 16.3, "shortest_distances_A": {"bicrystal": {"Al–Al": 2.64, "Al–Ni": 2.34, "Ni–Ni": 2.56}, "bulk": {"Al–Al": 2.86, "Al–Ni": 2.48, "Ni–Ni": 2.86}}}, "structure_at_3.26_guests_per_nm2": {"guest's_place_among_the_atoms_between_counted_from_0": 26, "repeat_in_the_plane_A": [[4.9602, 0.0, 0.0], [1.6534, 6.1864, 0.0]], "lower_crystal": {"fills_the_heights_below_A": 3.193, "vectors_A": [[-4.9602, 0.0, 0.0], [-1.6534, -6.1864, 0.0], [1.6534, 2.2094, 0.7654]], "atoms_A": [["Ni", 4.876, 4.338, 6.637], ["Al", 5.703, 4.78, 8.933]]}, "atoms_between_A": [["Al", 2.396, 1.687, 3.575], ["Ni", 4.876, 1.686, 3.58], ["Al", 4.05, 3.895, 4.341], ["Ni", 1.571, 3.895, 4.342], ["Al", 5.7, 6.105, 5.107], ["Ni", 3.219, 6.103, 5.101], ["Al", 0.74, 2.129, 5.877], ["Ni", 3.222, 2.129, 5.869], ["Ni", 4.867, 4.339, 6.638], ["Al", 2.39, 4.339, 6.638], ["Al", 2.383, 0.364, 7.393], ["Ni", 4.862, 0.361, 7.404], ["Al", 4.038, 2.566, 8.176], ["Ni", 1.56, 2.585, 8.178], ["Ni", 3.23, 4.778, 8.929], ["Al", 5.715, 4.793, 8.945], ["Al", 0.729, 0.8, 9.682], ["Ni", 3.167, 0.757, 9.694], ["Ni", 4.889, 3.072, 10.455], ["Al", 2.395, 3.034, 10.464], ["Al", 4.033, 5.209, 11.3], ["Ni", 1.596, 5.239, 11.282], ["Al", 4.051, 1.266, 11.805], ["Ni", 1.549, 1.274, 11.96], ["Ni", 3.208, 3.444, 12.746], ["Al", 5.642, 3.448, 12.747], ["S", 2.579, 0.998, 13.945], ["Ni", 4.842, 1.096, 13.975], ["Al", 2.311, 4.937, 14.415], ["Ni", 4.801, 5.013, 14.509], ["Ni", 3.192, 2.715, 15.288], ["Al", 5.644, 2.846, 15.412], ["Ni", 1.571, 0.554, 15.934], ["Al", 4.08, 0.536, 16.182], ["Ni", 1.575, 4.545, 16.825], ["Al", 4.024, 4.551, 16.833], ["Al", 2.383, 2.333, 17.607], ["Ni", 4.846, 2.352, 17.654], ["Al", 0.759, 0.131, 18.367], ["Ni", 3.221, 0.131, 18.399], ["Ni", 3.226, 4.116, 19.142], ["Al", 5.708, 4.114, 19.141], ["Ni", 1.563, 1.899, 19.901], ["Al", 4.044, 1.897, 19.923], ["Al", 4.053, 5.872, 20.681], ["Ni", 1.579, 5.868, 20.685], ["Al", 2.402, 3.659, 21.439], ["Ni", 4.885, 3.659, 21.445], ["Al", 0.75, 1.452, 22.208], ["Ni", 3.23, 1.449, 22.213], ["Al", 5.707, 5.429, 22.976], ["Ni", 3.225, 5.427, 22.969]], "upper_crystal": {"fills_the_heights_above_A": 23.357, "vectors_A": [[4.9602, 0.0, 0.0], [1.6534, 6.1864, 0.0], [-1.6534, -2.2094, 0.7654]], "atoms_A": [["Ni", 1.573, 1.895, 19.913], ["Al", 0.746, 1.453, 22.209]]}}, "run_times": ["r²SCAN relaxation between two leads, in our DFT code (88 atoms): 15 s on one H200.", "r²SCAN relaxation of a bicrystal and its third vector, in our DFT code, 2 runs (204 atoms): 141 to 167 s each on 32 vCPUs (AMD EPYC, AMD EPYC 9755).", "r²SCAN relaxation between two leads, in our DFT code, 2 runs (88 to 264 atoms): 181 to 717 s each on 32 vCPUs (AMD EPYC 9755, Intel Xeon).", "r²SCAN transmission in our DFT code (396 atoms): 306 s on one H100.", "PBEsol transmission in our DFT code (396 atoms): 305 s on one H100.", "LAK transmission in our DFT code (396 atoms): 720 s on one H100.", "r²SCAN transmission in our DFT code, 2 runs (132 atoms): 889 to 1,611 s each on 32 vCPUs (AMD EPYC, AMD EPYC 9755).", "PBEsol transmission in our DFT code, 2 runs (132 atoms): 556 to 694 s each on 32 vCPUs (AMD EPYC, Intel Xeon).", "LAK transmission in our DFT code, 2 runs (132 atoms): 3,450 to 3,815 s each on 32 vCPUs (AMD EPYC 9755, Intel Xeon).", "r²SCAN relaxation of a bicrystal and its third vector, in our DFT code, 2 runs (68 atoms): 216 to 223 s each on 16 vCPUs (Intel Xeon)."]}